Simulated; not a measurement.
{"formula": "Ba2PdPt3Al4", "space_group": "P-4m2", "property": "plasma frequency and Fermi velocity", "method": {"name": "r²SCAN", "program": "The DFT code and BoltzTraP2 26.3.1", "known_error": "In our tests on 28 metals, its plasma frequencies missed the measured ones by 13% in the median and were mostly too high, most of all in the magnets Fe and FeSn, at 1.7 and 2.6 times the measured."}, "notes": ["BoltzTraP2 interpolated the bands from 105 irreducible k-points. The sums over the Fermi surface are at 300 K, without spin–orbit coupling. The plasma frequency is Drude's, unscreened. All electrons are taken to have one mean free path λ, which isn't calculated. Correlations that make electrons heavier are left out."], "values": {"plasma_frequency_eV": 4.3, "rms_fermi_velocity_1e5_m_per_s": 5.39, "resistivity_times_mean_free_path_1e-16_ohm_m2": 14.8, "lowest_plasma_frequency_eV": 2.91, "highest_plasma_frequency_eV": 4.85, "resistivity_times_mean_free_path_along_best_axis_1e-16_ohm_m2": 11.3, "resistivity_times_mean_free_path_along_worst_axis_1e-16_ohm_m2": 39.6}, "structure": {"cell": {"a": 4.498, "c": 10.407}, "sites": [["Ba", "2g", 0, 0.5, 0.2447], ["Pd", "1a", 0, 0, 0], ["Pt", "1b", 0.5, 0.5, 0], ["Pt", "2g", 0, 0.5, 0.6248], ["Al", "1c", 0.5, 0.5, 0.5], ["Al", "1d", 0, 0, 0.5], ["Al", "2g", 0, 0.5, 0.8864]], "relaxed_in": "r²SCAN", "starting_structure": "a calculated one from the Alexandria database"}, "ground_state": {"method": "r²SCAN", "program": "dft", "energy_above_hull_meV_per_atom": 60, "magnetic_order": "none"}, "notes_on_the_results": {"notes": ["The plasma frequency is 4.85 eV in the ab plane and 2.91 along c, with a root mean square of 4.30. On their own k-mesh, these sums have 0.51 states per eV and atom at the Fermi level.", "The resistivity times λ is 11.3 × 10⁻¹⁶ Ω m² in the ab plane and 39.6 along c, with a harmonic mean of 14.8."]}, "run_times": {"this_property": ["r²SCAN single point with band energies (10 atoms, 216 k-points, bands at 50 k-points): 41 s on 4 vCPUs (AMD EPYC).", "r²SCAN single point with band energies, 2 runs (10 atoms, 216 k-points): 17 s (bands at 105 k-points) and 27 s (bands at 320 k-points) on 16 vCPUs (AMD EPYC).", "BoltzTraP2, band interpolation and Boltzmann transport, 2 runs (10 atoms, 10 bands): 5 s (50 irreducible k-points) and 5 s (105 irreducible k-points) on 4 vCPUs (Intel Xeon).", "Together these used 15 vCPU-minutes."]}}